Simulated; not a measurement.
{"formula": "Rb4Y3PuO8", "space_group": "R-3m", "property": "relaxed structure and formation energy", "method": {"name": "r²SCAN", "program": "dft", "known_error": "On compounds of Pa to Cm in our tests, with or without rVV10, it missed over 50 measured formation enthalpies by 0.07 to 0.08 eV per atom and 147 volumes by 2.2% on average."}, "notes": ["A learned potential took the relaxation's first steps, and DFT finished it. No distortion of lower symmetry was looked for, except any that an order of spins or orbitals brings, so the crystal may be unstable against one.", "The values with spin–orbit coupling rest on a further run, with no atom moved and the spins started along c. All the others leave it out. With Pa to Cm we haven't tested the coupling's effect on the formation energy against measurement, and it can differ much between functionals and between programs.", "The hull is built from a list of measured and predicted phases of these elements, in the same method. Most of those were relaxed by a learned potential and then loosely by DFT, which in a few left the potential's cell as it was.", "In our tests the cohesive energies of 22 transition metals missed by 0.4 eV per atom on average, and a compound carries its elements' errors in proportion.", "In our tests the cohesive energies of Th to Cm missed by up to 1 eV per atom.", "The density takes Pu's mass number as 244.", "A label such as Rb1 counts that element's sites, in the structure's order.", "The formation energy is relative to bcc Rb, hcp Y (ferromagnetic in r²SCAN, unlike the real metal; the moments lower that metal by about 40 meV per Y atom), distorted δ-Pu (not its usual form, antiferromagnetic in r²SCAN, unlike the real metal) and O₂ molecules.", "Our list of phases has no other structure of this formula, so none was compared.", "A partly filled 5f shell has several states in r²SCAN, and a calculation can end in one that is up to 0.1 eV per atom above the lowest, with another gap and another ranking of the magnetic orders.", "The moments on plutonium are the spins alone, without the orbital moment, which opposes the spin and is usually as large or larger. The real moments on plutonium, and their order, may be quite different, or they may vanish. With five 5f electrons plutonium's real moment is about 1 μB at most, and with six it is zero, so a larger spin here doesn't mean a larger real moment.", "Plutonium has no stable isotope, so this crystal is radioactive.", "With spin–orbit coupling a gap in r²SCAN is usually too narrow, so it needn't be nearer the real one than the gap without.", "r²SCAN can choose the wrong magnetic order, or give one to a crystal that really has none."], "caution": "Some of these results are doubtful; see the notes after them.", "structure": {"cell": {"a": 7.036, "c": 19.523}, "sites": [["Rb", "3a", 0, 0, 0], ["Rb", "9e", 0.5, 0, 0], ["Y", "9d", 0.5, 0, 0.5], ["Pu", "3b", 0, 0, 0.5], ["O", "6c", 0, 0, 0.2255], ["O", "18h", 0.1629, 0.8371, 0.1077]], "relaxed_in": "r²SCAN", "before_relaxation": {"source": "a calculated one from the Alexandria database", "space_group": "R-3m", "cell": {"a": 7.088, "c": 19.699}, "sites": [["Rb", "3a", 0, 0, 0], ["Rb", "9e", 0.5, 0, 0], ["Y", "9d", 0.5, 0, 0.5], ["Pu", "3b", 0, 0, 0.5], ["O", "6c", 0, 0, 0.2254], ["O", "18h", 0.1647, 0.8353, 0.1079]]}}, "values": {"formation_energy_eV_per_atom": -2.881, "energy_above_hull_meV_per_atom": 11, "cohesive_energy_eV_per_atom": 5.46, "band_gap_eV": 0.68, "density_g_per_cm3": 5.84, "volume_Å3_per_atom": 17.44, "magnetic_order": "ferromagnetic", "kind_of_order_is_decided_in_this_method": false, "net_moment_μB_per_formula_unit": 5.0, "formation_energy_with_spin_orbit_eV_per_atom": -2.877, "band_gap_with_spin_orbit_eV": 0.48, "dimensions_of_bonding": 3, "is_polar": false, "nearest_neighbours_Å": {"Y–O": 2.31, "Pu–O": 2.37, "Rb–O": 2.89}, "neighbours": {"Rb1": "6 O at 2.89 Å", "Rb2": "6 O (2 at 2.93 and 4 at 2.94 Å)", "Y": "6 O (4 at 2.31 and 2 at 2.33 Å) [YO₆ octahedron, angles 82 to 98°]", "Pu": "6 O at 2.37 Å [PuO₆ octahedron, angles 82 to 98°]", "O1": "3 Y at 2.33 Å and 3 Rb at 2.93 Å", "O2": "2 Y at 2.31 Å, 1 Pu at 2.37 Å and 3 Rb (1 at 2.89 and 2 at 2.94 Å)"}, "shortest_distances_of_other_pairs_Å": {"Rb–Rb": 3.52, "Y–Y": 3.52, "Y–Pu": 3.52, "Rb–Y": 3.84, "Rb–Pu": 3.84}, "lowest_mixture_of_other_formulas": [{"formula": "RbYO2", "space_group": "P6_3/mmc", "share_of_atoms": 0.75, "formation_energy_eV_per_atom": -2.957, "structure_is_by_analogy": true}, {"formula": "Pu13O24", "space_group": "P1", "share_of_atoms": 0.154, "formation_energy_eV_per_atom": -3.567, "structure_is_by_analogy": true}, {"formula": "Rb2PuO3", "space_group": "C2/m", "share_of_atoms": 0.05, "formation_energy_eV_per_atom": -2.475, "structure_is_by_analogy": true}, {"formula": "Rb", "share_of_atoms": 0.046}], "energy_above_that_mixture_meV_per_atom": 11}, "notes_on_the_results": {"notes": ["Another state ties with parallel spins, which are shown by convention.", "Through its 6 O, Y shares edges with 4 Y and 2 Pu. Through its 6 O, Pu shares edges with 6 Y. That count leaves out Rb.", "The magnetic order is undecided, since the lowest states are too close to rank with confidence. The spins lie 7.0 Å or more apart and hardly couple, so they would be paramagnetic at all but the lowest temperatures.", "A distortion to a lower symmetry strains the crystal by up to 0.2%, which is averaged out in the structure that is given.", "Whether the band gap is direct is left open, since the calculated cell is nearly 4 copies of a smaller one, whose bands it folds together. r²SCAN puts the filled 5f levels of plutonium too high and the empty ones too low, so the real gap may be much wider than r²SCAN's, as it was by 1.5 to 2 eV in our tests of three dioxides.", "Spin–orbit coupling changes the gap by at most a third, and on average narrows the direct gaps by under a third of the least one, so the bands are taken not to be inverted by it."]}, "run_times": {"relaxation_and_ground_state": ["The learned potential PET-OMat, first guess at the structure, which DFT may not use (16 atoms): 10 s on 4 vCPUs (AMD EPYC).", "r²SCAN single point, 4 runs (16 atoms, spin-polarised): from 44 s (4×4×4 k-mesh, light settings) to 2.4 min (50 k-points) on 4 vCPUs (Intel Xeon), summing to 5.5 min.", "r²SCAN single point, 15 runs (spin-polarised): from 14 s (16 atoms, 4×4×4 k-mesh, light settings) to 80 s (16 atoms, 800 k-points) on 16 vCPUs (Intel Xeon), summing to 9.4 min.", "r²SCAN relaxation, 3 runs (spin-polarised): from 2.5 min (16 atoms, 162 k-points, 6 steps) to 3.8 min (16 atoms, 72 k-points, 11 steps) on 16 vCPUs (Intel Xeon), summing to 9.3 min.", "r²SCAN single point with band energies, 3 runs (16 atoms, spin-polarised): from 17 s (48 k-points, bands at 10 k-points) to 80 s (135 k-points, bands at 132 k-points) on 16 vCPUs, summing to 2.0 min.", "r²SCAN+SOC single point with band energies, 2 runs (16 atoms, 48 k-points): 2.2 min (bands at 10 k-points) and 5.5 min (with a search for the band edges over many further k-points) on 16 vCPUs (Intel Xeon).", "Together these used 7.9 vCPU-hours."]}}